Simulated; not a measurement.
{"formula": "Sc5AuAl4", "space_group": "P4/mmm", "property": "relaxed structure and formation energy", "method": {"name": "r²SCAN", "program": "dft", "known_error": "On alloys and other crystals with few anions or none in our tests, it missed measured formation enthalpies by 0.05 eV per atom and volumes by 1.5% on average. Its competing phases and elements may have used any of our builds. Put on one zero, their energies agreed within 0.13 meV per atom in nine of ten, but about one magnetic run in fifty ended in another state."}, "notes": ["A learned potential took the relaxation's first steps, and DFT finished it. No distortion of lower symmetry was looked for, except any that an order of spins or orbitals brings, so the crystal may be unstable against one.", "The values with spin–orbit coupling rest on a further run, with no atom moved. All the others leave it out.", "The hull is built from a list of measured and predicted phases of these elements, in the same method. Most of those were relaxed by a learned potential and then loosely by DFT, which in a few left the potential's cell as it was.", "In our tests the cohesive energies of 22 transition metals missed by 0.4 eV per atom on average, and a compound carries its elements' errors in proportion.", "The states at the Fermi level are averaged over about 0.1 eV.", "A label such as Sc1 counts that element's sites, in the structure's order.", "The formation energy is relative to hcp Sc (ferromagnetic in r²SCAN, unlike the real metal; the moments lower that metal by about 40 meV per Sc atom), fcc Au and fcc Al.", "Our list of phases has no other structure of this formula, so none was compared."], "structure": {"cell": {"a": 3.396, "c": 16.721}, "sites": [["Sc", "1a", 0, 0, 0], ["Sc", "2g", 0, 0, 0.1991], ["Sc", "2g", 0, 0, 0.4014], ["Au", "1d", 0.5, 0.5, 0.5], ["Al", "2h", 0.5, 0.5, 0.0994], ["Al", "2h", 0.5, 0.5, 0.2983]], "relaxed_in": "r²SCAN", "before_relaxation": {"source": "a calculated one from the Alexandria database", "space_group": "P4/mmm", "cell": {"a": 3.403, "c": 16.766}, "sites": [["Sc", "1a", 0, 0, 0], ["Sc", "2g", 0, 0, 0.1985], ["Sc", "2g", 0, 0, 0.4004], ["Au", "1d", 0.5, 0.5, 0.5], ["Al", "2h", 0.5, 0.5, 0.0991], ["Al", "2h", 0.5, 0.5, 0.2978]]}}, "values": {"formation_energy_eV_per_atom": -0.54, "energy_above_hull_meV_per_atom": 26, "cohesive_energy_eV_per_atom": 4.33, "band_gap_eV": 0.0, "states_at_fermi_level_per_eV_per_atom": 0.5, "unenhanced_sommerfeld_coefficient_mJ_per_K2_per_mol_of_atoms": 1.17, "density_g_per_cm3": 4.56, "volume_Å3_per_atom": 19.28, "magnetic_order": "none", "formation_energy_with_spin_orbit_eV_per_atom": -0.547, "band_gap_with_spin_orbit_eV": 0.0, "states_at_fermi_level_with_spin_orbit_per_eV_per_atom": 0.49, "dimensions_of_bonding": 3, "is_polar": false, "nearest_neighbours_Å": {"Sc–Au": 2.91, "Sc–Al": 2.92}, "neighbours": {"Sc1": "8 Al at 2.92 Å and 6 Sc (2 at 3.33 and 4 at 3.40 Å)", "Sc2": "8 Al at 2.92 Å and 6 Sc (1 at 3.33, 1 at 3.38 and 4 at 3.40 Å)", "Sc3": "4 Au at 2.91 Å, 4 Al at 2.96 Å and 6 Sc (1 at 3.30, 1 at 3.38 and 4 at 3.40 Å)", "Au": "8 Sc at 2.91 Å, 2 Al at 3.37 Å and 4 Au at 3.40 Å", "Al1": "8 Sc at 2.92 Å", "Al2": "8 Sc (4 at 2.92 and 4 at 2.96 Å), 5 Al (1 at 3.33 and 4 at 3.40 Å) and 1 Au at 3.37 Å"}, "shortest_distances_of_other_pairs_Å": {"Al–Al": 3.32}, "lowest_mixture_of_other_formulas": [{"formula": "ScAl", "space_group": "Pbam", "share_of_atoms": 0.7, "formation_energy_eV_per_atom": -0.479, "structure_is_from": "OQMD"}, {"formula": "Sc2Au", "space_group": "Pnma", "share_of_atoms": 0.15, "formation_energy_eV_per_atom": -0.715, "structure_is_from": "the Materials Project"}, {"formula": "ScAuAl", "space_group": "P-62c", "share_of_atoms": 0.15, "formation_energy_eV_per_atom": -0.824, "structure_is_from": "the Materials Project"}], "energy_above_that_mixture_meV_per_atom": 26}, "notes_on_the_results": {"notes": ["The relaxed crystal is itself among the listed phases, one from Alexandria.", "No lower state came from starting with parallel or opposed spins."]}, "run_times": {"relaxation_and_ground_state": ["The learned potential PET-MAD, first guess at the structure, which DFT may not use (10 atoms): 15 s on 4 vCPUs (AMD EPYC).", "r²SCAN single point, 7 runs (10 atoms): from 7 s (256 k-points, light settings) to 21 s (256 k-points, spin-polarised, light settings) on 4 vCPUs (AMD EPYC), summing to 1.8 min.", "r²SCAN single point, 4 runs (20 atoms, 128 k-points, spin-polarised, light settings): 10 to 13 s each on 16 vCPUs (AMD EPYC), summing to 46 s.", "r²SCAN relaxation (10 atoms, 256 k-points, 5 steps): 11 s on 16 vCPUs (AMD EPYC).", "r²SCAN single point with band energies (10 atoms, 256 k-points, bands at 141 k-points): 8 s on 16 vCPUs (AMD EPYC).", "r²SCAN single point with density of states (10 atoms, 98 k-points, 784-point k-mesh for the density of states): 18 s on 4 vCPUs (AMD EPYC).", "r²SCAN+SOC single point with density of states (10 atoms, 98 k-points, 784-point k-mesh for the density of states): 18 s on 16 vCPUs (AMD EPYC).", "Together these used 31 vCPU-minutes."]}}